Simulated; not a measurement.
{"formula": "Mn2RuIr", "space_group": "P4/mmm", "property": "magnetic ground state among collinear orders", "method": {"name": "r²SCAN", "program": "dft", "known_error": "On metals of V to Ni other than oxides and halides in our tests, it told rightly whether a magnet has a net moment or is an antiferromagnet in 82 of 96, made strong magnets' net moments 14% too large on average, and gave moments to 13 of 22 that have no magnetic order. Its competing phases and elements may have used any of our builds. Put on one zero, their energies agreed within 0.13 meV per atom in nine of ten, but about one magnetic run in fifty ended in another state."}, "notes": ["The moments are spins alone, and a site's is that within a sphere whose radius is about 0.4 of its atom's shortest bond.", "The values with spin–orbit coupling rest on a further run, with no atom moved and the spins started along c. All the others leave it out.", "Plain r²SCAN's moments in the antiferromagnetic metals that we tested were about right where the measured ones are large, but 1 to 2 μB too high where those are about 2 μB or less. Plain r²SCAN also gives moments, small or large, to many metals that have no magnetic order.", "r²SCAN's large moments on Mn made several metals' volumes over 5% too large in our tests."], "caution": "Some of these results are doubtful; see the notes after them.", "structure": {"cell": {"a": 3.846, "c": 3.631}, "sites": [["Mn", "2e", 0, 0.5, 0.5], ["Ru", "1a", 0, 0, 0], ["Ir", "1c", 0.5, 0.5, 0]], "relaxed_in": "r²SCAN", "starting_structure": "a calculated one from the Open Quantum Materials Database"}, "values": {"magnetic_order": "antiferromagnetic", "kind_of_order_is_decided_in_this_method": true, "net_moment_μB_per_formula_unit": 0.0, "site_moments_μB": {"Mn": [3.38, -3.38]}, "with_spin_orbit": {"sizes_of_spin_moments_μB": {"Mn": 3.38}}, "without_it_on_the_same_k_points": {"sizes_of_spin_moments_μB": {"Mn": 3.38}}, "list_of_orders": [{"order": "the ground state's order (spins opposed in all of the Mn–Mn pairs at 2.72 Å and none at 3.63 Å)", "energy_meV_per_magnetic_atom": -368}, {"order": "spins opposed in half of the Mn–Mn pairs at 2.72 Å and all at 3.63 Å", "energy_meV_per_magnetic_atom": -146}, {"order": "spins opposed in all of the Mn–Mn pairs at 2.72 Å and all at 3.63 Å", "energy_meV_per_magnetic_atom": -16.9}, {"order": "spins opposed in half of the Mn–Mn pairs at 2.72 Å and none at 3.63 Å", "energy_meV_per_magnetic_atom": -15.5}, {"order": "parallel spins on Mn with Ru opposed", "energy_meV_per_magnetic_atom": 0}]}, "ground_state": {"method": "r²SCAN", "program": "dft", "energy_above_hull_meV_per_atom": 12}, "notes_on_the_results": {"notes": ["By their coarse meshes of k-points, the list's energies can be several meV off.", "The crystal's relaxation moved far from the starting structure.", "The crystal's relaxation began in space group Pmm2 with 4 atoms in the primitive cell, and ended within 0.03 Å of the higher symmetry of space group P4/mmm.", "Spins are opposed in all of the Mn–Mn pairs at 2.72 Å and in none at 3.63 Å. The spins form alternating (100) layers, 1.9 Å apart.", "This is the lowest state found from 21 collinear starts. The list's distances and energies, per Mn, are from rougher runs with fewer k-points, on one structure close to the final one. With the two compared states relaxed and with the full k-points, this state lies 78 meV per Mn below parallel spins. The list leaves out further states, from +13.3 up."]}}